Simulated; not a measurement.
{"formula": "LuFe2O4", "space_group": "R-3m", "property": "sound speeds, the Debye temperature, and rough estimates of the thermal conductivity", "method": {"name": "Christoffel's equation for sound, starting from the crystal as relaxed in PBE+D3", "program": "dft", "in_general": "The elastic constants, from strained cells in the ground state's own method, give the speeds and the Debye temperature. Cahill's model gives the conductivity of a glass, and Slack's formula a rough one for the crystal, with no scattering calculated and the anharmonicity guessed from Poisson's ratio. In our test on 51 measured crystals, with r²SCAN's elastic constants, Slack's was typically off by a factor of 2.6, either way. The ground state's own program gives the stresses. Our own scripts fit the elastic constants to them, and apply the published formulas.", "caveats": ["The ground state's runs didn't search the filling of the open d or f shell, so a state of lower energy, perhaps with a gap, may have been missed."]}, "caution": "Some of these results are doubtful; see the notes after them.", "structure": {"cell": {"a": 3.412, "c": 25.14}, "sites": [["Lu", "3a", 0, 0, 0], ["Fe", "6c", 0, 0, 0.2128], ["O", "6c", 0, 0, 0.1268], ["O", "6c", 0, 0, 0.2914]], "relaxed_in": "PBE+D3", "starting_structure": "a calculated one from the Materials Project"}, "values": {"longitudinal_sound_speed_of_a_polycrystal_in_km/s": null, "shear_sound_speed_of_a_polycrystal_in_km/s": null, "Debye_mean_of_the_sound_speeds_in_km/s": null, "highest_sound_speed_in_any_direction_in_km/s": null, "lowest_sound_speed_in_any_direction_in_km/s": null, "acoustic_impedance_of_a_polycrystal_in_MRayl": null, "Debye_temperature_from_the_elastic_constants_in_K": null, "least_lattice_thermal_conductivity_at_300_K_by_Cahill's_model_in_W/(m_K)": null, "lattice_thermal_conductivity_at_300_K_by_Slack's_formula_in_W/(m_K)": null}, "notes_on_the_results": {"notes": ["Sound, from the elastic constants by the DFT code's PBE+D3: not settled. The energy jumps in a strained cell, as it does where the electrons end in another state, so the stresses give no reliable elastic constants."], "on_the_method": {"caveats": ["D3's coefficients change steeply with this crystal's size, which may have given it a false cell, energy, modulus or magnetic order."]}}, "run_times": {"this_calculation": ["PBE+D3 relaxation in a fixed cell for the elastic constants, 9 runs (14 atoms, 1,008 k-points, spin-polarised): from 82 s (2 steps) to 9.6 min (7 steps) on 16 vCPUs, summing to 46 min."]}}